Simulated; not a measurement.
{"formula": "Ba2RuO5", "space_group": "I4mm", "property": "electronic permittivity and Born charges", "method": {"name": "HSE06 perturbation theory, with the ions held, on the structure from r²SCAN", "program": "dft", "known_error": "In our tests of HSE06 on 19 crystals without moments, the electronic permittivity was typically 2% from the measured one, and at worst 35% too low."}, "notes": ["The indices and the reflectance, at normal incidence, hold well below the gap and above the vibrations, and the polarisability is by Clausius and Mossotti's relation. A single permittivity is a mean over directions, and the single index and the reflectance follow from the mean electronic permittivity. The principal indices are listed lowest first, and the birefringence is their spread.", "Tensors have x along a and y in the plane of a and b, and a Born tensor is that of the atom at its site's listed position, with a row for each direction of the field. An element's sites are numbered in the structure's order.", "The structure's stability wasn't tested in HSE06."], "caution": "Some of these results are doubtful; see the notes after them.", "structure": {"cell": {"a": 6.156, "c": 7.36}, "sites": [["Ba", "4b", 0, 0.5, 0], ["Ru", "2a", 0, 0, 0.2005], ["O", "2a", 0, 0, 0.9704], ["O", "8c", 0.2062, 0.2062, 0.2802]], "relaxed_in": "r²SCAN", "starting_structure": "a calculated one from the Alexandria database"}, "values": {"electronic_permittivity": 3.62, "refractive_index": 1.9, "principal_refractive_indices": [1.847, 1.929, 1.929], "birefringence": 0.082, "reflectance_below_the_gap": 0.097, "electronic_polarisability_Å3_per_formula_unit": 15.5, "electronic_permittivity_tensor": [[3.72, 0, 0], [0, 3.72, 0], [0, 0, 3.41]], "born_charges_e": [{"site": "Ba", "mean": 2.69, "tensor": [[2.68, 0, 0], [0, 2.62, 0], [0, 0, 2.78]]}, {"site": "Ru", "mean": 2.47, "tensor": [[2.65, 0, 0], [0, 2.65, 0], [0, 0, 2.09]]}, {"site": "O1", "mean": -1.2, "tensor": [[-0.66, 0, 0], [0, -0.66, 0], [0, 0, -2.28]]}, {"site": "O2", "mean": -1.66, "tensor": [[-1.82, -0.4, -0.42], [-0.4, -1.82, -0.42], [-0.31, -0.31, -1.34]]}]}, "ground_state": {"method": "r²SCAN", "program": "dft", "energy_above_hull_meV_per_atom": 106, "magnetic_order": "none"}, "notes_on_the_results": {"notes": ["Where the gap without exact exchange is narrow or closed, as it is here, HSE06's electronic permittivity can be far off.", "The remaining notes are on the crystal's structure and ground state.", "Another structure of this formula, one from OQMD in space group P4/mmm, lies 34 meV per atom below the crystal.", "At its size, the gap in r²SCAN is typically 20 to 40% too narrow, by our tests, and can be under half the real one."]}, "run_times": {"this_property": ["HSE06 single point (8 atoms, 75 k-points): 11 s on 16 vCPUs (AMD EPYC).", "HSE06 DFPT permittivity and Born charges with their ground state (8 atoms, 75 k-points, further k-points of its own for the field's response): 47 s on 16 vCPUs (AMD EPYC).", "Together these used 15 vCPU-minutes."]}}